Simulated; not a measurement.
{"formula": "YBiNi2O6", "space_group": "R3", "property": "lattice thermal conductivity", "of": {"temperature_K": 600}, "method": {"name": "the phonons' Boltzmann equation with three-phonon, four-phonon and isotope scattering but none by spins, and wave-like tunnelling between branches, on forces from r²SCAN+U", "program": "The DFT code, phono3py 4.13 and FourPhonon 1.3, with our own scripts for the force constants", "known_error": "In our test of r²SCAN near 300 K on 44 crystals that are bonded in three dimensions, it lay typically 13% above single crystals' measured values and 50% above polycrystals', and one in ten was off by a factor of 2. None of those was a metal or a magnet, or held hydrogen."}, "notes": ["The crystal is taken as perfectly ordered, and any mixing of its elements on one kind of site, as in a solid solution, would usually lower the conductivity, and greatly if their masses differ widely.", "The conductivity is a mean over directions, for the perfect lattice as it is at 0 K, whether or not that survives to this temperature.", "The force constants were fitted to the forces in 142 randomly displaced supercells, with Born charges found by perturbation theory with PBEsol+U, on the crystal as relaxed in that, with a U of 6.2 eV on Ni.", "The forces are those of the ferrimagnetic state that was calculated, at 0 K. Heat that the spins carry is left out, and so is their scattering of phonons. That scattering would lower the lattice's part, above all where the spins are disordered. In our test at 300 K, MnF₂, MnO and MnTe, and NiO and Fe₂O₃ with a U, came out at 0.7 to 1.4 times their measured conductivities, but Cr₂O₃ at 3.4 times.", "The strongest bonds set the cubic forces' share, which says little of a loosely held atom.", "The carriers' medians are weighted by the heat that each mode carries, and that of the free path needn't be the product of the other two. These medians follow whichever modes still carry the heat, so more scattering can raise them.", "Branches are counted from the lowest at each wavevector.", "The phonons' mesh has 1,089 wavevectors, and a listed mode's share of the heat is that of all its equivalent wavevectors together. The modes nearest Γ also stand for the longer waves that the mesh misses, so their shares, and those of the lowest frequencies, depend on the mesh.", "Tunnelling between branches is in the conductivity, and is left out of the shares of the heat and of the medians.", "An element's sites are numbered in the order in which the structure lists them.", "The heat capacity and the diffusivity too are the vibrations' alone.", "Wavevectors q are in the reciprocal axes of the conventional cell.", "The vibrations are calculated without spin–orbit coupling, which can shift them with such heavy atoms.", "The remaining notes are on the crystal's structure and ground state.", "In our tests on oxides of divalent Mn or Ni, the gap in r²SCAN with a U was mostly too narrow, by up to 1.8 eV.", "r²SCAN+U can choose the wrong magnetic order, or give one to a crystal that really has none."], "values": {"conductivity_W_per_m_K": 3.9, "conductivity_by_axis_W_per_m_K": {"a": 3.9, "b": 3.9, "c": 3.9}, "isotopically_pure_conductivity_W_per_m_K": 3.9, "conductivity_in_100_nm_grains_W_per_m_K": 2.8, "frequency_below_which_heat_is_carried_in_100_nm_grains_cm-1": {"50%": 67, "90%": 147}, "percent_of_heat_by_the_lowest_three_branches_in_100_nm_grains": 86, "lattice_thermal_diffusivity_mm2_per_s": 1.2, "isochoric_heat_capacity_MJ_per_m3_K": 3.26, "heat_carriers": {"median_free_path_nm": 30, "median_speed_km_per_s": 2.9, "median_lifetime_ps": 9.1, "percent_of_heat_capacity_that_carries_half_the_heat": 0.49}, "frequency_below_which_heat_is_carried_cm-1": {"50%": 56, "90%": 114}, "percent_of_heat_by_frequency_cm-1": {"0 to 20": 5, "20 to 40": 28, "40 to 60": 22, "60 to 80": 20, "80 to 100": 11, "100 to 120": 4, "120 to 140": 2, "140 to 160": 2, "160 to 180": 0, "180 to 200": 1, "over 200": 4}, "percent_of_heat_by_branch": {"1": 32, "2": 28, "3": 30, "4": 1, "5": 2, "6": 1, "7 to 30": 5}, "modes_that_carry_the_most_heat": [{"branch": 3, "at": "q = (1/11, 0, 0)", "equivalent_wavevectors": 6, "frequency_cm-1": 39, "speed_km_per_s": 5.9, "lifetime_ps": 26, "percent_of_heat": 7.6}, {"branch": 1, "at": "q = (1/11, 0, 0)", "equivalent_wavevectors": 6, "frequency_cm-1": 19, "speed_km_per_s": 2.9, "lifetime_ps": 62, "percent_of_heat": 4.5}, {"branch": 2, "at": "q = (1/11, 0, 0)", "equivalent_wavevectors": 6, "frequency_cm-1": 22, "speed_km_per_s": 3.3, "lifetime_ps": 37, "percent_of_heat": 3.5}, {"branch": 1, "at": "q = (1/11, 0, 1/3)", "equivalent_wavevectors": 6, "frequency_cm-1": 29, "speed_km_per_s": 2.8, "lifetime_ps": 45, "percent_of_heat": 3.1}, {"branch": 3, "at": "q = (1/11, 0, 1/3)", "equivalent_wavevectors": 6, "frequency_cm-1": 56, "speed_km_per_s": 5.3, "lifetime_ps": 12, "percent_of_heat": 2.9}, {"branch": 1, "at": "q = (0, 1/11, 1/3)", "equivalent_wavevectors": 6, "frequency_cm-1": 29, "speed_km_per_s": 2.8, "lifetime_ps": 38, "percent_of_heat": 2.7}, {"branch": 2, "at": "q = (0, 1/11, 1/3)", "equivalent_wavevectors": 6, "frequency_cm-1": 31, "speed_km_per_s": 3.1, "lifetime_ps": 31, "percent_of_heat": 2.7}, {"branch": 3, "at": "q = (0, 0, 1/3)", "equivalent_wavevectors": 2, "frequency_cm-1": 40, "speed_km_per_s": 5.0, "lifetime_ps": 26, "percent_of_heat": 2.6}], "heat_capacity_weighted_anharmonic_linewidth_percent_of_frequency": 3.9, "cubic_forces_at_classical_thermal_displacements_percent_of_harmonic": 22, "four_phonon_percent_of_heat_carrying_phonons_scattering": 6, "tunnelling_percent_of_conductivity": 10}, "structure": {"cell": {"a": 5.374, "c": 14.348}, "sites": [["Y", "3a", 0, 0, 0], ["Bi", "3a", 0, 0, 0.4895], ["Ni", "3a", 0, 0, 0.2853], ["Ni", "3a", 0, 0, 0.7881], ["O", "9b", 0.0151, 0.3148, 0.8824], ["O", "9b", 0.0247, 0.6285, 0.0532]], "relaxed_in": "r²SCAN+U (U = 2.4 eV on Ni)", "starting_structure": "a calculated one from the Alexandria database"}, "ground_state": {"method": "r²SCAN+U", "program": "dft", "energy_above_hull_meV_per_atom": 28, "magnetic_order": "ferrimagnetic"}, "notes_on_the_results": {"notes": ["The conductivity would be 5% higher without four-phonon scattering, and unchanged in the relaxation-time approximation.", "Our own correction for the longest sound waves, which phono3py's mesh samples poorly, gives 13% of the conductivity.", "The grains' walls are taken to scatter every phonon. The conductivity in grains includes 0.39 W/(m K) of tunnelling, which was calculated again with the walls' scattering added to the modes' widths.", "Tunnelling isn't calculated again for the mean values without four-phonon scattering and with one isotope of each element, but is held at 0.39 W/(m K).", "By the fitted force constants, the lowest optical mode at Γ is 151 cm⁻¹, moving the atoms mostly along c, with 34% of its kinetic energy on Y, 33% on Ni (26% on Ni2) and 30% on Bi; and the lowest mode of the waves that double the cell, at q = (1/2, 0, 1/2), is 84 cm⁻¹, with 45% of its kinetic energy on Bi, 23% on O (15% on O2), 17% on Ni and 15% on Y. A mode can be low because its atoms are heavy, so these shares needn't show which atom is held most loosely.", "A separate calculation of its harmonic spectrum, by frozen waves, found no imaginary mode at its own wavevectors.", "The remaining notes are on the crystal's structure and ground state.", "Its opposed Ni moments are equal, as in an antiferromagnet, and it counts as ferrimagnetic only because no symmetry relates their sites."]}, "run_times": {"this_property": ["Drawing of randomly displaced supercells: 2 s on 4 vCPUs (AMD EPYC).", "r²SCAN+U single point, 146 runs (spin-polarised): from 9 s (30 atoms, 18 k-points) to 34 s (50 atoms, 20 k-points) on 16 vCPUs (AMD EPYC), summing to 47 min.", "PBEsol+U single point, 2 runs (10 atoms, spin-polarised): 9 s (98 k-points) and 22 s (7×7×7 k-mesh) on 4 vCPUs (AMD EPYC).", "PBEsol+U relaxation (10 atoms, 98 k-points, spin-polarised, 6 steps): 18 s on 4 vCPUs (AMD EPYC).", "PBEsol+U single point with band energies (10 atoms, 7×7×7 k-mesh, bands at 92 k-points, spin-polarised): 13 s on 16 vCPUs (AMD EPYC).", "PBEsol+U single point with band energies, 2 runs (10 atoms, 7×7×7 k-mesh, spin-polarised): 26 s (bands at 18 k-points) and 26 s (bands at 15 k-points) on 4 vCPUs (AMD EPYC).", "PBEsol+U DFPT permittivity and Born charges with their ground state (10 atoms, 6×6×6 k-mesh, further k-points of its own for the field's response, spin-polarised): 40 s on 16 vCPUs (AMD EPYC).", "phono3py and FourPhonon, phonon Boltzmann transport with three-phonon scattering and randomly sampled four-phonon processes, after a fit of force constants to given forces (10 atoms, 1,089 three-phonon q-points): 4.6 min on 16 vCPUs (AMD EPYC).", "Together these used 14 vCPU-hours."]}}